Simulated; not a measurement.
{"formula": "MgFe2O4", "space_group": "Imma", "property": "the elastic constants, and the bulk, shear and Young's moduli, in HSE06", "method": {"name": "small strains in HSE06, starting from the crystal as relaxed in HSE06", "program": "dft", "run_in": "HSE06", "as_run": ["The DFT code strained the relaxed crystal in HSE06. Its stresses aren't corrected for its coarse k-mesh, since r²SCAN may not hold this insulator's state."], "by_quantity": ["elastic constant C₁₁, elastic constant C₁₂, elastic constant C₁₃, elastic constant C₃₃, elastic constant C₄₄, elastic constant C₆₆: HSE06; in the model cell's axes, which needn't be the real crystal's"], "in_general": "The crystal is relaxed in HSE06, with D3 dispersion if its ground state is in HSE06+D3 or has layers, chains or molecules, and strained slightly along each independent direction, in its magnetic order. Each cell's atoms are relaxed on a coarse k-mesh, and r²SCAN's change of stress on a fine one corrects for that, except in magnetic, correlated or nearly gapless insulators. The moduli are Hill's means at 0 K. The DFT code relaxes the crystal and each strained cell's atoms, and gives the stresses. Our own scripts combine them and fit the constants.", "caveats": ["The real crystal is a cubic spinel that is mostly inverse, with Mg and Fe mixed on the octahedral sites. This is an ordered model of the wholly inverse one, in Imma, whose a and b axes lie at 45° to the cube's."]}, "notes": ["The DFT code strained the relaxed crystal in HSE06. Its stresses aren't corrected for its coarse k-mesh, since r²SCAN may not hold this insulator's state."], "structure": {"cell": {"a": 5.913, "b": 5.917, "c": 8.349}, "sites": [["Mg", "4a", 0, 0, 0], ["Fe", "4c", 0.25, 0.25, 0.25], ["Fe", "4e", 0, 0.25, 0.6192], ["O", "8h", 0, 0.0133, 0.2489], ["O", "8i", 0.2416, 0.25, 0.0121]], "relaxed_in": "HSE06", "starting_structure": "a guess, made by putting its elements into the structure of NiFe2O4 from the Materials Project"}, "values": {"bulk_modulus_in_HSE06_in_GPa": 186, "shear_modulus_in_HSE06_in_GPa": 86, "Young's_modulus_in_HSE06_in_GPa": 224}, "notes_on_the_results": {"notes": ["Elastic constants in GPa (atoms relaxed under strains of about 1%, x along a and y in the plane of a and b): C₁₁ = 316, C₁₂ = 104, C₁₃ = 139, C₂₂ = 307, C₂₃ = 147, C₃₃ = 274, C₄₄ = 103, C₅₅ = 105, C₆₆ = 64.7.", "A polycrystal, by Hill's mean: bulk modulus 186 GPa, shear modulus 86.2 GPa, Young's modulus 224 GPa, Poisson's ratio 0.30."]}, "run_times": {"this_calculation": ["HSE06 relaxation in a fixed cell for the elastic constants, 7 runs (14 atoms, 4×4×4 k-mesh, spin-polarised): from 46 s to 2.8 min (both of those: 4 steps) on 16 vCPUs, summing to 11 min."]}}